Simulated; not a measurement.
{"formula": "Sr2Co2O5", "space_group": "Cc", "property": "relaxed structure and ground state", "method": {"name": "PBE0", "program": "dft", "in_general": "The crystal is relaxed with density functional theory in a plane-wave PAW code, using PBE0, a hybrid functional with a quarter of exact exchange, with spin. DFT starts from a learned potential's guess (PET-MAD or PET-OMat) where that lies near the starting structure, and from the starting structure too where the guess goes far. A few collinear magnetic orders are tried wherever a moment survives, and the relaxation keeps the starting symmetry unless such an order lowers it. All this is at 0 K, for perfectly ordered crystals, without zero-point energy, spin–orbit coupling, a Hubbard U or long-range dispersion forces. Here r²SCAN relaxes each crystal first and searches its magnetic orders. PBE0 then relaxes it again on a coarser k-mesh, and its energy is corrected to the usual mesh by the change that r²SCAN shows between the two. In HSE06, where we tested it, that leaves an error of about 2 meV per atom in an insulator, and up to 20 in a metal. Where both functionals give a crystal no moments and a gap of over 0.15 eV, and r²SCAN shows that the coarser mesh displaces its structure, that is corrected in the same way.", "caveats": ["The hcp Co that was compared keeps the crystal's symmetry. In our tests in HSE06, a state of its d orbitals with lower symmetry lay up to 0.11 eV per atom below that, though still above fcc Co."]}, "notes": ["The hcp Co that was compared keeps the crystal's symmetry. In our tests in HSE06, a state of its d orbitals with lower symmetry lay up to 0.11 eV per atom below that, though still above fcc Co."], "structure": {"cell": {"a": 16.571, "b": 5.604, "c": 5.462, "beta": 109.04}, "sites": [["Sr", "4a", 0, 0.2364, 0], ["Sr", "4a", 0.2221, 0.2619, 0.221], ["Co", "4a", 0.116, 0.2512, 0.6193], ["Co", "4a", 0.3602, 0.1879, 0.8276], ["O", "4a", 0.1048, 0.4815, 0.3705], ["O", "4a", 0.1181, 0.0145, 0.8544], ["O", "4a", 0.2506, 0.2927, 0.7639], ["O", "4a", 0.3601, 0.1143, 0.4869], ["O", "4a", 0.466, 0.2986, 0.9843]], "relaxed_in": "PBE0", "starting_structure": "a measured one from the Crystallography Open Database", "before_relaxation": {"space_group": "Ima2", "cell": {"a": 15.778, "b": 5.574, "c": 5.47}, "sites": [["Sr", "8c", 0.1116, 0.0102, 0], ["Co", "4a", 0, 0, 0.496], ["Co", "4b", 0.25, 0.563, 0.02], ["O", "4b", 0.25, 0.6284, 0.372], ["O", "8c", 0.0055, 0.7456, 0.249], ["O", "8c", 0.1425, 0.0376, 0.504]]}}, "values": {"volume_Å3_per_atom": 13.32, "density_g_per_cm3": 5.17, "formation_energy_eV_per_atom": -2.076, "band_gap_eV": 3.45, "least_direct_gap_eV": 3.47, "magnetic_order": "antiferromagnetic", "net_spin_moment_μB_per_formula_unit": 0.0, "largest_atomic_spin_moment_μB": 2.92}, "measured": ["Measured at an unlisted temperature, in space group Ima2: a = 15.778 Å, b = 5.574 Å and c = 5.470 Å (Solid State Sciences 10, 1924, 2008; COD 1528661). The relaxed volume is 0.3% smaller. The relaxed crystal is less symmetric than the measured one: its cell's shape differs by strains of up to 0.7%, and its atoms are displaced by up to 0.14 Å."], "notes_on_the_results": {"notes": ["Relaxed Sr₂Co₂O₅: space group Cc, 18 atoms in the primitive cell, 13.32 Å³ per atom, 5.17 g/cm³", "The crystal began in space group Ima2 with 18 atoms in the primitive cell, and lost some of that symmetry.", "Neighbours: Sr1 and Sr2 have 8 O at 2.42 to 2.89 Å [1 more O at 3.14 to 3.20 Å]. Co1 has 6 O (2 at 1.84 and 4 at 2.08 to 2.37 Å, the nearest two 175° apart) [CoO₆ octahedron, uneven bonds, angles 85 to 95°]. Co2 has 4 O at 1.79 to 1.91 Å [CoO₄, with angles of 101 to 137°]. O1 and O2 have 2 Co (1 at 1.84 and 1 at 2.08 Å) (170 to 178° apart) and 4 Sr at 2.58 to 2.66 Å. O3 and O5 have 2 Co (1 at 1.79 to 1.83 and 1 at 2.12 to 2.37 Å) and 3 Sr at 2.51 to 2.89 Å. O4 has 2 Co at 1.90 and 1.91 Å (130° apart) and 2 Sr at 2.42 and 2.44 Å. The shortest Sr–Co distance is 3.18 Å, Co–Co 3.45 Å and Sr–Sr 3.48 Å.", "Formation energy: −2.076 eV per atom, from fcc Sr (space group Fm-3m), ferromagnetic fcc Co (space group Fm-3m; PBE0 puts this form 130 meV per atom lower than hcp Co) and O₂ molecules.", "Magnetism: antiferromagnetic, with no net moment. Spins are opposed in all of the Co2–Co2 pairs at 3.45 Å and in all of the Co1–Co2 pairs at 3.85 Å. The spins form (001) layers 1.1 to 1.5 Å apart, two up and two down. The pairs that O bridges at over 140° are Co–O–Co at 3.85 to 3.92 Å (153 to 178°), all opposed; and Co–O–Co at 4.03 Å (151°), all parallel. The moments within atomic spheres, whose radii are about 0.4 of each atom's shortest bond and so grow with it, are Co1 ±2.92, Co2 ±2.81, O2 ±0.13, O1 ±0.13, O3 ±0.12, O5 ±0.29 μB. r²SCAN searched the magnetic orders from 17 collinear starts, and its best with opposed spins was then relaxed in PBE0, as were parallel spins. In PBE0 it lies 262 meV per Co below them. Only one of the two has a gap, so they may differ in the state of their orbitals and not just in the coupling of their spins. Their moments differ in size, with 1.91 μB on an atom of Co for parallel spins and 2.81 for opposed, so they may differ in their spin state too. So that difference isn't given as the energy between orders. In r²SCAN itself, the best order with opposed spins lies 90 meV per Co below parallel spins. The parallel state has little or no gap there.", "r²SCAN had relaxed the crystal to 13.30 Å³ per atom.", "Band gap (PBE0): 3.45 eV, indirect, from the zone-boundary point k = (0.5, 0.5, 0) to a point near k = (1.17, 0.29, −0.25). The least direct gap is 3.47 eV, at the zone-boundary point k = (0.5, 0.5, 0). On this structure r²SCAN's gap is 0.57 eV, and direct, at a point near k = (0.96, 0.36, −0.2). Here k is in the reciprocal axes of the conventional cell."]}, "run_times": {"this_calculation": ["r²SCAN single point, 6 runs (18 atoms): from 28 s (120 k-points, light settings) to 60 s (72 k-points, spin-polarised, light settings) on 4 vCPUs, summing to 4.3 min.", "r²SCAN single point, 25 runs (spin-polarised): from 12 s (18 atoms, 128 k-points, light settings) to 2.0 min (18 atoms, 120 k-points, light settings) on 16 vCPUs, summing to 17 min.", "r²SCAN relaxation, 4 runs (spin-polarised): from 22 s (18 atoms, 147 k-points, 5 steps) to 96 s (18 atoms, 120 k-points, 7 steps) on 16 vCPUs, summing to 3.7 min.", "PBE0 single point, 2 runs (18 atoms, 32 k-points, spin-polarised): 61 s to 1.7 min each on 16 vCPUs (AMD EPYC).", "PBEsol+U single point, 4 runs (18 atoms, spin-polarised): from 12 s (9 k-points) to 19 s (15 k-points) on 4 vCPUs (Intel Xeon), summing to 59 s.", "PBEsol+U search for the lowest filling of the orbitals, 2 runs (18 atoms, spin-polarised, light settings): 20 s (9 k-points) and 4.9 min (15 k-points) on 4 vCPUs (Intel Xeon).", "PBE0 single point, 3 runs (18 atoms, 32 k-points, spin-polarised): 5.8 to 8.3 min each on 16 vCPUs (AMD EPYC), summing to 22 min.", "PBE0 relaxation (18 atoms, 32 k-points, spin-polarised, 6 steps): 5.5 min on 16 vCPUs (Intel Xeon).", "PBE0 relaxation (18 atoms, 32 k-points, spin-polarised, 6 steps): 19 min on 16 vCPUs (AMD EPYC).", "r²SCAN single point with band energies, 2 runs (18 atoms, 147 k-points, spin-polarised): 42 s (bands at 106 k-points) and 2.4 min (bands at 278 k-points) on 16 vCPUs.", "PBE0 single point with band energies (18 atoms, 32 k-points, bands at 5 k-points, spin-polarised): 3.0 min on 16 vCPUs (Intel Xeon).", "Together these used 21 vCPU-hours."]}}